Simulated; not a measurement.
{"formula": "Ni3P", "space_group": "I-4", "property": "the elastic constants, and the bulk, shear and Young's moduli", "method": {"name": "small strains, starting from the crystal as relaxed in PBE+D3", "program": "our DFT code", "run_in": "PBE+D3", "as_run": ["Our DFT code strained the relaxed crystal, in PBE+D3."], "in_general": "The cell is strained slightly along each independent direction, its atoms are relaxed, and the elastic constants are read from the stresses, in the ground state's own method and magnetic order. The moduli are Hill's means for a dense polycrystal at 0 K. They say how a perfect crystal gives at first, and nothing of when it yields or breaks. Our DFT code, VASP or ABINIT gives the forces and stresses, and our own scripts fit the constants to them. Outside our DFT code they also relax the atoms, and they correct VASP's stress for its cutoff."}, "notes": ["Our DFT code strained the relaxed crystal, in PBE+D3."], "values": {"bulk_modulus_in_GPa": 213, "shear_modulus_in_GPa": 66, "Young's_modulus_in_GPa": 179}, "structure": {"cell": {"a": 8.851, "c": 4.332}, "sites": [["Ni", "8g", 0.0327, 0.1347, 0.2262], ["Ni", "8g", 0.0771, 0.612, 0.0091], ["Ni", "8g", 0.1687, 0.7205, 0.495], ["P", "8g", 0.0482, 0.2144, 0.7303]], "relaxed_in": "PBE+D3", "starting_structure": "a measured one from the Crystallography Open Database"}, "notes_on_the_results": {"notes": ["Elastic constants in GPa (atoms relaxed under strains of about 2%, x along a and y in the plane of a and b): C₁₁ = 281, C₁₂ = 187, C₁₃ = 171, C₃₃ = 298, C₄₄ = 69.3, C₆₆ = 87.1, C₁₆ = −2.0.", "A polycrystal, by Hill's mean: bulk modulus 213 GPa, shear modulus 65.8 GPa, Young's modulus 179 GPa, Poisson's ratio 0.36."]}, "run_times": {"this_calculation": ["Our DFT code, PBE+D3 relaxation in a fixed cell for the elastic constants, 4 runs (16 atoms, 14×14×14 k-mesh): from 13 min (4 steps) to 27 min (5 steps) on 16 vCPUs, summing to 79 min."]}}